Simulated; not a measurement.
{"formula": "C2H8N8O6Sr", "space_group": "C2/c", "property": "electric field gradients and quadrupole couplings", "method": {"name": "r²SCAN+rVV10", "program": "dft", "known_error": "In our tests on 74 crystals, 83 quadrupole couplings of various elements lay typically 10% from the measured ones, and within 25% four times in five, though small ones can be far off."}, "notes": ["The gradients are for atoms at rest. Vzz is the tensor's principal value of largest size. A coupling is the size of eQVzz/h, for the isotope's tabulated quadrupole moment Q (Stone, IAEA, INDC(NDS)-0833, 2021). A site's number counts its element's sites in the structure's order.", "Our tests had no ²H, and no ¹⁴N in a molecule. Where water or a CH₃, NH₃ or NH₄ group turns, a measured coupling is an average, and can be far smaller.", "The remaining notes are on the crystal's structure and ground state.", "The gap in r²SCAN+rVV10 is typically 20 to 30% too narrow, by our tests."], "caution": "Some of these results are doubtful; see the notes after them.", "structure": {"cell": {"a": 11.771, "b": 5.654, "c": 15.494, "beta": 108.09}, "sites": [["Sr", "4e", 0, 0.0204, 0.25], ["C", "8f", 0.0335, 0.1039, 0.4974], ["O", "8f", 0.1037, 0.2245, 0.6545], ["O", "8f", 0.1515, 0.335, 0.2548], ["O", "8f", 0.1701, 0.2155, 0.8547], ["N", "8f", 0.0497, 0.1972, 0.4228], ["N", "8f", 0.0917, 0.2434, 0.5688], ["N", "8f", 0.116, 0.3896, 0.4495], ["N", "8f", 0.1419, 0.4215, 0.5369], ["H", "8f", 0.1366, 0.4801, 0.2192], ["H", "8f", 0.1581, 0.3646, 0.8827], ["H", "8f", 0.2406, 0.1386, 0.8951], ["H", "8f", 0.2379, 0.3276, 0.283]], "relaxed_in": "r²SCAN+rVV10", "starting_structure": "a calculated one from the Materials Cloud three-dimensional crystals database, as copied in the data set Massive Atomic Diversity"}, "values": {"sites": {"Sr": {"Vzz_1e21_V_per_m2": -2.21, "asymmetry": 0.98, "isotope": "87Sr", "quadrupole_coupling_size_MHz": 16.3, "highest_NQR_line_MHz": 2.49}, "C": {"Vzz_1e21_V_per_m2": 1.49, "asymmetry": 0.34}, "O1": {"Vzz_1e21_V_per_m2": 26.4, "asymmetry": 0.21, "isotope": "17O", "quadrupole_coupling_size_MHz": 16.3, "highest_NQR_line_MHz": 4.86}, "O2": {"Vzz_1e21_V_per_m2": -14.9, "asymmetry": 0.75, "isotope": "17O", "quadrupole_coupling_size_MHz": 9.25, "highest_NQR_line_MHz": 2.55}, "O3": {"Vzz_1e21_V_per_m2": -14.2, "asymmetry": 0.78, "isotope": "17O", "quadrupole_coupling_size_MHz": 8.81, "highest_NQR_line_MHz": 2.42}, "N1": {"Vzz_1e21_V_per_m2": -8.3, "asymmetry": 0.53, "Vzz_axis": "at 63° to its shortest bond (to N)", "isotope": "14N", "quadrupole_coupling_size_MHz": 4.1, "highest_NQR_line_MHz": 3.62}, "N2": {"Vzz_1e21_V_per_m2": -5.63, "asymmetry": 0.54, "Vzz_axis": "at 90° to its shortest bond (to O)", "isotope": "14N", "quadrupole_coupling_size_MHz": 2.78, "highest_NQR_line_MHz": 2.46}, "N3": {"Vzz_1e21_V_per_m2": -8.24, "asymmetry": 0.65, "Vzz_axis": "at 56° to its shortest bond (to N)", "isotope": "14N", "quadrupole_coupling_size_MHz": 4.07, "highest_NQR_line_MHz": 3.72}, "N4": {"Vzz_1e21_V_per_m2": 7.81, "asymmetry": 0.84, "Vzz_axis": "at 45° to its shortest bond (to N)", "isotope": "14N", "quadrupole_coupling_size_MHz": 3.86, "highest_NQR_line_MHz": 3.71}, "H1": {"Vzz_1e21_V_per_m2": 3.77, "asymmetry": 0.13, "isotope": "2H", "quadrupole_coupling_size_MHz": 0.26, "highest_NQR_line_MHz": 0.204}, "H2": {"Vzz_1e21_V_per_m2": 3.52, "asymmetry": 0.14, "isotope": "2H", "quadrupole_coupling_size_MHz": 0.243, "highest_NQR_line_MHz": 0.191}, "H3": {"Vzz_1e21_V_per_m2": 3.73, "asymmetry": 0.13, "isotope": "2H", "quadrupole_coupling_size_MHz": 0.258, "highest_NQR_line_MHz": 0.202}, "H4": {"Vzz_1e21_V_per_m2": 3.65, "asymmetry": 0.14, "isotope": "2H", "quadrupole_coupling_size_MHz": 0.252, "highest_NQR_line_MHz": 0.198}}}, "ground_state": {"method": "r²SCAN+rVV10", "program": "dft", "energy_above_hull_meV_per_atom": 337, "magnetic_order": "none"}, "notes_on_the_results": {"notes": ["By Löwdin's projections, N1's p orbital along the axis of Vzz holds 1.51 electrons, and the two across it 1.12 each on average; N3's p orbital along the axis of Vzz holds 1.45 electrons, and the two across it 1.07 each on average; N4's p orbital along the axis of Vzz holds 0.93 electrons, and the two across it 1.35 each on average. These counts move charge from anions to cations, so they compare only between sites with like neighbours, and to about 0.03 electron. In our tests such counts followed large changes of a gradient, but not always those of about 10%.", "Where the asymmetry is near 1, Vzz's sign and axis say little."]}, "run_times": {"this_property": ["r²SCAN+rVV10 single point with electric field gradients (50 atoms, 98 k-points): 22 s on 16 vCPUs (Intel Xeon).", "r²SCAN+rVV10 single point (50 atoms, 98 k-points): 33 s on 16 vCPUs (Intel Xeon).", "Together these used 15 vCPU-minutes."]}}